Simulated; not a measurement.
{"formula": "C8H7O2RbTe", "space_group": "P2_1/c", "property": "Bader charges", "method": {"name": "r²SCAN+rVV10, with Bader's analysis of the density", "program": "our DFT code", "known_error": "In our tests on over 100 crystals, our DFT code's and VASP's mean charges of an element differed by 0.01 e in the median, and by about 0.3 e at most, in perchlorates, where our DFT code's match a calculation with all the electrons."}, "notes": ["Sites are numbered by element in the order of the structure's list, and are given only where an element's atoms differ by 0.05 e or more.", "A Bader charge is not an oxidation state: in a salt it's usually smaller, and in an alloy it also counts how the atoms share the space.", "Our own script averages the atoms' charges, and gives any maximum of the density on a bond between two like atoms of a non-metal or metalloid to those atoms.", "The values leave out spin–orbit coupling.", "The remaining notes are on the crystal's structure and ground state.", "The gap in r²SCAN+rVV10 is typically 20 to 30% too narrow, by our tests."], "values": {"mean_charges_e": {"Rb": 0.86, "H": 0.06, "C": 0.17, "O": -1.21, "Te": -0.27}, "charges_of_unlike_sites_e": {"C1": -0.02, "C2": 0.49, "C3": -0.03, "C4": -0.03, "C5": 0.65, "C6": 0.41, "C7": -0.04, "C8": -0.04, "O1": -1.17, "O2": -1.24}, "mean_basin_volumes_Å3": {"Rb": 27.8, "H": 6.6, "C": 10.3, "O": 14.8, "Te": 52.3}}, "structure": {"cell": {"a": 5.312, "b": 7.883, "c": 22.956, "beta": 95.85}, "sites": [["Rb", "4e", 0.2026, 0.2293, 0.0096], ["H", "4e", 0.1327, 0.712, 0.197], ["H", "4e", 0.1303, 0.251, 0.7232], ["H", "4e", 0.196, 0.6471, 0.105], ["H", "4e", 0.371, 0.721, 0.5606], ["H", "4e", 0.4324, 0.7131, 0.6387], ["H", "4e", 0.4592, 0.4768, 0.2274], ["H", "4e", 0.499, 0.6738, 0.3126], ["C", "4e", 0.0074, 0.1882, 0.806], ["C", "4e", 0.0382, 0.0821, 0.8547], ["C", "4e", 0.1589, 0.1669, 0.7606], ["C", "4e", 0.218, 0.5499, 0.3571], ["C", "4e", 0.2588, 0.6604, 0.4095], ["C", "4e", 0.2876, 0.7294, 0.6018], ["C", "4e", 0.3394, 0.0386, 0.7626], ["C", "4e", 0.3633, 0.5707, 0.3103], ["O", "4e", 0.1052, 0.5949, 0.5994], ["O", "4e", 0.2798, 0.597, 0.4592], ["Te", "4e", 0.2647, 0.5752, 0.8942]], "relaxed_in": "r²SCAN+rVV10", "starting_structure": "a measured one from the Crystallography Open Database"}, "ground_state": {"method": "r²SCAN+rVV10", "program": "our DFT code", "energy_above_hull_meV_per_atom": 238, "magnetic_order": "none"}, "notes_on_the_results": {"notes": ["The remaining notes are on the crystal's structure and ground state.", "Its volume ends 6% smaller than in the measured structure from which it began. The calculation leaves out thermal and zero-point expansion."]}, "run_times": {"this_property": ["Our DFT code, r²SCAN+rVV10 single point with Bader charges (76 atoms, 48 k-points): 54 s on 16 vCPUs (AMD EPYC)."]}}